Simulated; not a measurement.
{"formula": "BaCa2RuO5", "space_group": "Immm", "property": "magnetic moments under pressure", "method": {"name": "r²SCAN, from cells of slightly less and more volume with the shape and atoms relaxed, at 0 K", "program": "dft", "known_error": "In our tests of r²SCAN on three strongly magnetic metals, the net moment's fall with pressure was within 12% of the measured one in two of them, but three times too small in YFe₂, and in 29 crystals whose d ln m/d ln V was 1 or more, another meta-GGA found no magnetic order in half, and typically differed by a factor of two in the rest."}, "notes": ["The remaining notes are on the crystal's structure and ground state.", "Without a U, r²SCAN can turn an insulating oxide or halide with moments into a metal.", "r²SCAN can give a metal moments that are too large, or that the real one lacks, and can choose the wrong order."], "caution": "The crystal's structure or ground state is in some doubt; see the notes after the results.", "structure": {"cell": {"a": 3.872, "b": 5.803, "c": 11.128}, "sites": [["Ba", "2a", 0, 0, 0], ["Ca", "4j", 0.5, 0, 0.2878], ["Ru", "2c", 0.5, 0.5, 0], ["O", "2d", 0.5, 0, 0.5], ["O", "8l", 0, 0.2356, 0.3661]], "relaxed_in": "r²SCAN", "starting_structure": "a calculated one, made by putting other elements into a structure from the Materials Project or the Crystallography Open Database and relaxing it with the learned potential PET-OMat"}, "values": {"log_moment_slope_with_log_volume": 0.14, "hydrostatic_bulk_modulus_GPa": 131}, "ground_state": {"method": "r²SCAN", "program": "dft", "energy_above_hull_meV_per_atom": 39, "magnetic_order": "antiferromagnetic"}, "notes_on_the_results": {"notes": ["With 2% less and more volume (steps of 0.02 in ln V), and the shape and atoms relaxed, in the same magnetic order, the pressure changes by +2.75 and −2.51 GPa, which is a bulk modulus of 131 GPa. Each 1% of volume changes a by 0.29%, b by 0.39% and c by 0.32%.", "The integral of the spin density's size, which is 0.23 μB per atom, changes by −0.28% when squeezed and by +0.27% when stretched, so d ln m/d ln V is 0.14.", "The remaining notes are on the crystal's structure and ground state.", "The ground state leaves out spin–orbit coupling, which is strong on Ru, and can change or remove the moments, and with them the order and any gap."]}, "run_times": {"this_property": ["r²SCAN relaxation in a fixed cell, 7 runs (18 atoms, 432 k-points, spin-polarised): from 37 s (1 step) to 72 s (5 steps) on 16 vCPUs (AMD EPYC), summing to 5.9 min."]}}